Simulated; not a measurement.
{"formula": "GaAlN2", "space_group": "Pmc2_1", "property": "core-level binding energy in X-ray photoemission", "of": {"line": "Ga 2p3/2"}, "method": {"name": "HSE06 without the valence electrons' spin–orbit coupling, with a core electron taken out of one atom in a supercell of 64 atoms, and the valence electrons relaxed (ΔSCF)", "program": "dft", "known_error": "In our tests without moments, this calculation in HSE06 put 15 measured lines of elements past Ti too low by 0.4 to 2.8 eV, so only differences between one element's crystals should be set against measurements."}, "notes": ["The hole leaves the supercell charged. The DFT code adds 0.49 eV for its periodic images, with the electrons' permittivity of 4.7 to 4.9 that it gives in r²SCAN.", "Counted from the valence band's top, an energy tells as much of that top as of the atom's charge, and a spectrum that is counted from the Fermi level would lie higher.", "The energies are the calculation's own, with no measured line to set their scale. In the supercell, the DFT code's search for a lower state of the electrons was off. Satellites, vibrations and surfaces are left out.", "The remaining notes are on the crystal's structure and ground state.", "The gap in r²SCAN is typically 20 to 30% too narrow, by our tests."], "values": {"binding_energy_from_the_valence_band_top_eV": 1112.1, "counted_from": "the valence band's top"}, "structure": {"cell": {"a": 3.145, "b": 5.438, "c": 5.093}, "sites": [["Ga", "2a", 0, 0.1683, 0], ["Al", "2b", 0.5, 0.3342, 0.4995], ["N", "2a", 0, 0.1734, 0.385], ["N", "2b", 0.5, 0.3404, 0.8712]], "relaxed_in": "r²SCAN", "starting_structure": "an ordered model of a disordered alloy, made by putting other elements into a structure from the Materials Project or the Crystallography Open Database and relaxing it with the learned potential PET-OMat"}, "ground_state": {"method": "r²SCAN", "program": "dft", "energy_above_hull_meV_per_atom": 3, "magnetic_order": "none"}, "notes_on_the_results": {"notes": ["The same calculation in plain r²SCAN gives 1118.10 eV. Part of that difference is the core's own, and alike in all of the element's crystals."]}, "run_times": {"this_property": ["HSE06 single point (8 atoms, 64 k-points): 10 s on 16 vCPUs (AMD EPYC).", "r²SCAN DFPT permittivity and Born charges with their ground state (8 atoms, 108 k-points, further k-points of its own for the field's response): 13 s on 4 vCPUs (AMD EPYC).", "pydefect, image-charge correction: 3 s on 4 vCPUs (AMD EPYC).", "HSE06 ΔSCF core-level binding energy from a ground state and a spin-polarised core-hole run (64 atoms, 8 k-points): 14 min on 16 vCPUs (AMD EPYC).", "r²SCAN single point (8 atoms, 64 k-points): 5 s on 4 vCPUs (AMD EPYC).", "r²SCAN ΔSCF core-level binding energy from a ground state and a spin-polarised core-hole run (64 atoms, 8 k-points): 46 s on 16 vCPUs (AMD EPYC).", "Together these used 4.0 vCPU-hours."]}}